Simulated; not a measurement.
{"formula": "OsAs2", "space_group": "Pnnm", "property": "the paramagnet's gap, local moments and mass enhancement, from its d electrons' repulsion", "method": {"name": "DFT+DMFT, starting from the crystal as relaxed in r²SCAN", "program": "w2dynamics 1.1.5; Quantum ESPRESSO 7.5; TRIQS 4.0.2", "settings": {"double_counting": "fixed", "kelvin": 600, "anion_u": true}, "run_in": "r²SCAN+DMFT at 600 K with a fixed double counting", "by_quantity": ["band gap: r²SCAN+DMFT at 600 K with a fixed double counting, paramagnetic"], "in_general": "Dynamical mean-field theory solves open d shells' density–density repulsion by quantum Monte Carlo, without magnetic order, spin–orbit coupling or correlations between atoms. It starts from DFT, with a fixed U lowering anions' p levels. U is from linear response (±0.5 eV), and J 70% of the atom's. Gaps are mostly within 1 eV of measurement (Fe₂O₃'s is nearly doubled), γ within about threefold. Some Mott insulators stay metallic. Its bands are r²SCAN's, or PBEsol's if that loop fails, lets a d count run away or loses a high spin. In our tests its gaps on r²SCAN's and PBEsol's bands differed by up to about 0.8 eV, either way. On r²SCAN's its γ was lower in 9 of 10 metals, typically by 15%, and so further below measurement in 8. On r²SCAN's bands over a third of the high-spin oxides of Mn, Fe and Co didn't settle, and so got no values. On PBEsol's, the fluoride MnF₂'s gap is 2 to 4 eV too narrow. Quantum ESPRESSO gives the bands and U. TRIQS gives the orbitals and lattice sums, and w2dynamics the Monte Carlo, which TRIQS repeats. Our own scripts run the loop, fit the self-energy, and derive gaps, masses and γ.", "caveats": ["A broad band may give none, though it holds many states. The gap is found from a self-energy that is continued from imaginary frequencies, so gaps that differ by under about 0.4 eV may differ only by noise.", "Hund's coupling, the double counting and the use of a U on anions were chosen here to suit measured gaps, masses and heat capacities, perhaps including this crystal's."]}, "structure": {"cell": {"a": 5.42, "b": 6.208, "c": 3.041}, "sites": [["Os", "2a", 0, 0, 0], ["As", "4g", 0.171, 0.3664, 0]], "relaxed_in": "r²SCAN", "starting_structure": "a measured one from the Crystallography Open Database"}, "values": {"paramagnet's_state_by_DMFT_(insulator_semimetal_bad_metal_damped_metal_or_Fermi_liquid)": "insulator", "paramagnet's_gap_by_DMFT_in_eV": 0.8, "magnetic_ions'_share_of_the_states_at_the_poorer_edge_of_the_gap_by_DMFT_taken_as_0_if_there_is_no_gap_or_a_wide_band_sets_it_in_%": 0, "mass_enhancement_by_DMFT": null, "electronic_heat_capacity_coefficient_γ_by_DMFT_per_formula_unit_in_mJ/(mol_K²)": null, "paramagnet's_largest_lasting_local_moment_along_one_axis_by_DMFT_in_μB": 0.1, "largest_instantaneous_local_moment_along_one_axis_by_DMFT_in_μB": 1.46}, "notes_on_the_results": {"notes": ["DFT+DMFT of the paramagnet at 600 K, by w2dynamics and TRIQS on Quantum ESPRESSO's r²SCAN bands without spin (with a GGA's pseudopotentials). The p levels are lowered by a fixed U, from linear response in other compounds: 2 eV on As. The d shells have U from linear response in PBEsol and J at 70% of the free atom's: 4.0 and 0.57 eV for Os. Spin–orbit coupling is left out, though in Os it can decide the state. The double counting is fixed at the bands' own d counts, which holds the shells near those, in place of the density's feedback.", "The paramagnet is an insulator, with a gap of 0.8 eV, where the bands have a gap of 0.7 eV. In their nearest 0.5 eV, the main bodies of states are 70% Os d on the filled side and 50% Os d on the empty one.", "Os's d shell holds 7.16 electrons with its share of the bonds (7.12 in the bands), and that number fluctuates by ±1.03. Electrons in each orbital (x lies along a, and z at right angles to a and b): eg 1.30; eg 1.18; t₂g 1.75; t₂g 1.77; t₂g (dz²) 1.16.", "Os's moment is 1.46 μB at any instant, as a root mean square along one axis, and 0.05 μB of that lasts rather than being screened. Its d states peak at about −1.9, +1.2 and +3.2 eV from the middle of the gap. Its orbitals mix with each other more than the method allows for. Peaks that lie over 1 eV away are rough, and may merge. A broad band may give none, though it holds many states. The gap is found from a self-energy that is continued from imaginary frequencies, so gaps that differ by under about 0.4 eV may differ only by noise."]}, "run_times": {"this_calculation": ["Quantum ESPRESSO, DFPT@PBEsol linear-response Hubbard U with its ground state (6 atoms, 1 perturbed atom, coarse k- and q-meshes): 2.7 min on 16 vCPUs (AMD EPYC)."]}}